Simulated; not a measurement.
{"formula": "Al2O3", "space_group": "R-3c", "property": "point defect", "of": {"defect": "Na on Al's site"}, "method": {"name": "DD-RSH-CAM supercell at one k-point, with the atoms relaxed from where r²SCAN left them after a search in PBEsol (or, for a state with two separate holes, where PBEsol+U then moved them), and corrected for its size, with r²SCAN's changes of energy in a larger supercell of 190 atoms", "program": "VASP 6.6.1, with our DFT code for the band gap and the permittivities, and pydefect 0.10.1 for the correction", "known_error": "This sort of defect wasn't checked systematically, but donors' levels deeper than 0.1 eV were 0.4 eV from measured ones on average, and anion vacancies' 0.2 eV; those tests had no larger supercell and no relaxation in the hybrid. No level for a second hole on a separate O was checked against measurement. This method failed a later check on impurities of many sorts, though it would have passed without the cases in Ge. It missed 6 of 24 measured levels, and we allowed at most a fifth. With each missed one put at a band edge, it was off by 19% of the gap on average, and a guess of mid-gap by 28%. That leaves out 82 more, which it hadn't settled or hadn't been run for. Of the 17 in hosts other than Ge it missed 3, and was off by 14%, against that guess's 25%."}, "notes": ["Charges from 0 to −2 were calculated, in a supercell of 80 atoms whose images lie 9.5 Å apart. There, at one mean-value k-point, away from Γ, VASP relaxed 18 defect structures with PBEsol, and then, with r²SCAN, the best at each charge that the defect held. A relaxation stops, often at its first step in the second functional, once it is predicted to gain under 4 meV more in the first or 8 meV in the second, and that gain is counted. One that runs out of steps may have up to 50 meV left. The size correction (after Kumagai and Oba) uses a static permittivity of 9.3 to 11.3 by axis.", "In our tests on nine oxides of Zn, Cd or main-group metals, DD-RSH-CAM's gap was always wider than the measured one, by 0.7 eV on average. So this gap may be too wide, and levels may lie nearer one edge or both than is given.", "The remaining notes are on the crystal's structure and ground state.", "The gap in r²SCAN is typically 20 to 30% too narrow, by our tests."], "caution": "Some of these results are doubtful; see the notes after them.", "values": {"host_band_gap_eV": 10.05, "stable_charges": [0, -1, -2], "further_charges_may_be_stable": true, "transition_levels": [{"charges": "0/-1", "above_valence_band_eV": 2.7, "below_conduction_band_eV": 7.36}, {"charges": "-1/-2", "above_valence_band_eV": 3.01, "below_conduction_band_eV": 7.04}]}, "structure": {"cell": {"a": 4.759, "c": 12.995}, "sites": [["Al", "12c", 0, 0, 0.1481], ["O", "18e", 0.3064, 0, 0.25]], "relaxed_in": "r²SCAN", "starting_structure": "a measured one from the Crystallography Open Database"}, "ground_state": {"method": "r²SCAN", "program": "our DFT code", "energy_above_hull_meV_per_atom": 0, "magnetic_order": "none"}, "notes_on_the_results": {"notes": ["VASP then relaxed the perfect cell and four of the defect's structures in DD-RSH-CAM, on the same lattice. The perfect cell's atoms hardly moved. The valence-band top is the perfect cell's highest level, moved by r²SCAN's step from its k-point to the true top. The gap of 10.05 eV is DD-RSH-CAM's by our DFT code on r²SCAN's structure, less the 0.01 eV by which relaxing narrowed it at the cell's k-point. DD-RSH-CAM's share of exact exchange falls from 100% at short range to 33% at long range, which is the inverse of the crystal's electronic permittivity, and is half way between at 0.3 Å.", "With r²SCAN, VASP also relaxed the states that are stable or nearly so in a larger supercell, of 190 atoms whose images lie 12.7 Å apart, and corrected them likewise. That changed their energies by −0.01 eV at −1 and −0.13 eV at −2. DD-RSH-CAM wasn't run in that cell, and its energies at those charges are given the same changes. A still larger cell might move a level by up to as much again, either way.", "At a charge of 0, DD-RSH-CAM was also run on a state with two holes on separate O atoms and parallel spins, which PBEsol and r²SCAN seldom keep. For its structure, VASP relaxed the state at a charge of −1 in PBEsol with a Hubbard U of 7 eV on O's 2p shell. It then started a second hole on each of two likely O atoms nearby, in turn, and kept the lowest result. The atoms' moves as that hole settled were added to the structure that the hybrid has at −1, and the hybrid relaxed them from there. No energy here includes the U. That state takes the same change from the larger supercell as the state at a charge of −1. With its holes 4.3 Å apart, and both 2.2 Å from the defect, it lies 0.69 eV below the search's own state at a charge of 0, and so is the one that counts. The search's state has no spin, and holds both holes in an O–O bond of 1.46 Å, a peroxide. The search may have missed a peroxide on another pair of O atoms that is lower than either state. That would put the second hole's level further above the valence-band top, and could leave the charge between the two levels unstable. The separate holes were calculated on no other pair of O atoms, nor with opposed spins, so a state with two holes may lie lower than any here. Nor was a third hole started on a further O, which might add a level.", "As the Fermi level rises through the gap, the defect's charge goes from 0 to −1, then −2. (0/−1) lies 2.70 eV above the valence-band top and 7.36 eV below the conduction-band bottom. (−1/−2) lies 3.01 eV above the valence-band top and 7.04 eV below the conduction-band bottom. No positive state was found to be stable in the gap.", "Counting from the valence-band top, the study from r²SCAN's energies, in HSE06's gap of 8.1 eV, has (0/−1) not settled; (−1/−2) at 2.52 eV. That puts (−1/−2) 5.57 eV below HSE06's conduction-band bottom. That study's energy at a charge of −1 isn't plain r²SCAN's, whose self-interaction tends to spread a carrier. The trapped hole's energy is taken from its orbital, as calculated in the same structure without that carrier.", "At a charge of −2, it has 6 O at 2.04 to 2.21 Å, where Al had 6 O at 1.86 to 1.97 Å. At a charge of −1, with one unpaired electron and 73% of the atoms' spin on one O, it has 6 O at 2.04 to 2.23 Å, where Al had 6 O at 1.86 to 1.97 Å. At a charge of 0, with two unpaired electrons and 78% of the atoms' spin on two O, it has 6 O at 2.03 to 2.34 Å, where Al had 6 O at 1.86 to 1.97 Å.", "The defect's own relaxation in DD-RSH-CAM gained 0.01 eV at 0, 0.04 eV at −1 and 0.01 eV at −2. With self-interaction taken out, the study in r²SCAN traps a hole 2.52 eV from the valence-band top, at a charge of −1. Methods can differ by half an eV or more on such a carrier, even on one structure.", "No figures are given for its capture of an electron at a charge of −1, since the larger supercell changed the energies of the two charges, but the atoms' relaxation between them was calculated only in the smaller one.", "No run was made at a positive charge, since the search stops where PBEsol shows no level of the defect's own for more holes, so such a state isn't ruled out.", "Except in the state with two separate holes, each charge's spin was chosen at a k-point that splits degenerate levels, and in PBEsol unless another came close there, so a higher one may be the true one. Only the nearest neighbours are listed, so longer bonds may be left out.", "The functionals r²SCAN, HSE06 and DD-RSH-CAM agree that this defect can turn negative (an acceptor level), and that it is stable at a charge of 0, −1 and −2. A level counts here however deep it is, and needn't dope the crystal. Further charges may be stable in each. Of the levels that can be compared, (0/−1) differs most: HSE06 and DD-RSH-CAM put it 9% and 27% of the way up their gaps, and differ by 18% of the gap. Levels that aren't settled in r²SCAN are left out of this comparison, and the functionals may differ more on those. These results aren't independent: each hybrid starts from r²SCAN's structures and spins (except for a state with two separate holes) and tries no other charge, and r²SCAN takes HSE06's band edges. Only DD-RSH-CAM was run on such a state, so a difference on the second hole may not be the functionals' own."]}, "run_times": {"this_property": ["Our DFT code, r²SCAN DFPT permittivity and Born charges with their ground state (10 atoms, 100 k-points, further k-points of its own for the field's response): 6 s on 4 vCPUs (AMD EPYC 9R45).", "Our DFT code, RPA@r²SCAN dielectric matrix at one q-point with its ground state (10 atoms, 9 k-points, 763 empty bands, 150 eV screening cutoff): 12 s on 4 vCPUs (Intel Xeon).", "Our DFT code, DD-RSH-CAM single point (10 atoms, 4×4×4 k-mesh): 7 s on 16 vCPUs (AMD EPYC).", "Our DFT code, DD-RSH-CAM's screened stand-in single point with band energies (10 atoms, 4×4×4 k-mesh, bands at 1 k-point): 6 s on 16 vCPUs (AMD EPYC).", "Our DFT code, r²SCAN single point (10 atoms, 100 k-points): 6 s on 4 vCPUs (Intel Xeon).", "Our DFT code, HSE06 single point with band energies (10 atoms, 4×4×4 k-mesh, bands at 1 k-point): 9 s on 16 vCPUs (AMD EPYC).", "Our DFT code, r²SCAN single point with band energies (10 atoms, 6×6×6 k-mesh, bands at 4 k-points): 5 s on 4 vCPUs (Intel Xeon).", "Our DFT code, r²SCAN DFPT Γ-point phonons, permittivity and Born charges with their ground state (10 atoms, 100 k-points, further k-points of its own for the field's response): 9 s on 16 vCPUs (AMD EPYC).", "pydefect, finite-size charge corrections, 24 runs: 2 to 4 s each on 4 vCPUs, summing to 52 s.", "Its runs, timed or not, include those on the perfect crystal, and the semilocal search for the defect's structures."]}}